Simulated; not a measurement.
{"material": "amorphous SiO₂/largely crystalline HfO₂ with an oxide layer of 50% Ag and 50% Ge", "family": "dipole layers between amorphous silica and largely crystalline hafnia", "design": {"dopant": "Ag", "codopant": "Ge", "share": 50}, "added_cations_1e14_per_cm2": {"Ag": 3.63, "Ge": 3.63}, "method": "Learned potentials made this structure. NEP89 quenched the two films, and PET-MAD relaxed them, and then, with every mass set to 25 u, melted the middle of the stack at 5000 K, held it at 3200 K for 4.5 ps, cooled it to 1400 K in 9 ps and then to 100 K, and relaxed it. r²SCAN at 500 eV (PAW, Γ point, dipole correction) then relaxed it for up to 12 steps, towards 0.12 eV/Å. Atoms tagged 0 stayed where the potentials put them, and those tagged 2 moved as one body. The undoped stacks' and crystalline oxides' values were calculated beforehand in the DFT code, with the same PAW files. A threshold shift is the vacuum step of a blank, which is the same stack with a layer of HfO₂, less this stack's.", "check_against_measurements": "This method missed its check: for six elements, differences between mean shifts were 0.32 V off, where 0.25 was allowed and predicting no change gives 0.44. That supports a large change's direction, and not its size. The other quantities are unchecked. No measured shift was compared for Ag. No measured shift was compared for Ge.", "limits": "There is no silicon channel, gate metal or fixed charge, and the layer was put at the interface by hand. The potentials have no explicit long-range electrostatics. PET-MAD's energies favour large dipoles more than r²SCAN's do, so it probably exaggerates differences between layers. The slab's free faces can set its gap. The melt's height is fixed by an assumed volume for each oxide, which the added thickness mostly repeats.", "note": "This is one small glass. Its step scatters from glass to glass by 0.6 to 1.2 V, depending on the layer, so only the mean of many is a prediction. A state's shares are as the DFT code divides it among the atoms, and another division would give other shares.", "zero_of_the_shifts": "The blank only adds HfO₂ to HfO₂, which should shift nothing, yet its vacuum step lies 0.26 ± 0.05 V from that of the stack with no layer, for an unknown cause. So the zero of these shifts is unsure by about that much, and those from the blank were mostly more negative than the measured ones.", "threshold_shift_of_all_cells_V": {"mean": -0.768, "standard_error": 0.079, "cells": 123, "mean_from_the_stack_with_no_layer": -0.512}, "r2SCAN": {"vacuum_step_hafnia_less_silica_eV": -0.249, "slab_gap_eV": 2.628, "highest_filled_state_shares": {"O": 0.59, "Si": 0.0, "Hf": 0.03, "Ag": 0.38, "Ge": 0.0}, "lowest_empty_state_shares": {"O": 0.44, "Si": 0.02, "Hf": 0.05, "Ag": 0.47, "Ge": 0.02}, "threshold_shift_V": -1.428, "largest_force_left_eV_per_angstrom": 0.097, "dopants": {"Ag": {"effective_coordination_number": 4.55, "oxygen_bond_angstrom": 2.47, "share_of_its_oxygens_on_Si": 0.33, "share_of_its_oxygens_on_Hf": 0.72}, "Ge": {"effective_coordination_number": 3.95, "oxygen_bond_angstrom": 1.752, "share_of_its_oxygens_on_Si": 0.27, "share_of_its_oxygens_on_Hf": 0.67}}, "Si_O_Si_bridges": 44, "oxygens_on_one_Si": 8, "O_O_bonds": 0}, "structure_from_the_learned_potentials": {"cell_angstrom": [10.5, 10.5, 29.0], "elements": "O O O O Si O O Si Si Si O O Si O O O O Si Si O O O O O Si Si O Si O O O O O Si Si Si O Si Si Si Si O O O O O O Si O O O O O O O O O O Si Si Si O O Si O O Si O O O Si O O O Hf O O Hf O O O Hf O O Hf O Hf Hf O O O O Hf Hf Hf O O O Hf Hf O O O O O O O Hf Hf Hf Hf O O Hf Hf O O O O Hf O O Hf Hf O Hf O Hf O O O Hf O O O O O O Hf O O O O O Ag O Ag Ag Ge O O O O Ge Ag O O O O O Ge Ge", "tags": "010010111110011101101110100110101000000001110010011010100001000001101110212112121222212221121112211222222211111112221111121121121212121222221211111111111111111111", "positions_angstrom": [[6.782, 2.084, 7.512], [5.549, 0.117, 12.42], [2.41, 1.189, 8.309], [6.141, 0.869, 5.272], [9.314, 4.718, 14.187], [6.708, 7.78, 6.541], [4.35, 1.275, 14.55], [1.79, 9.076, 13.052], [9.866, 5.166, 9.723], [4.488, 10.429, 13.668], [0.333, 4.362, 13.491], [4.824, 8.987, 5.393], [7.979, 6.825, 6.959], [5.053, 2.521, 11.994], [7.078, 7.338, 10.639], [9.889, 6.722, 10.361], [10.348, 5.186, 8.194], [2.544, 0.411, 9.704], [8.347, 6.858, 9.76], [9.706, 1.882, 7.915], [1.535, 1.156, 10.715], [10.331, 1.961, 12.462], [8.222, 5.201, 9.662], [5.014, 4.557, 7.709], [5.241, 1.091, 11.168], [10.426, 5.354, 6.579], [1.465, 5.712, 6.127], [10.085, 3.546, 12.23], [2.147, 9.376, 9.354], [2.702, 5.34, 8.404], [10.451, 4.034, 10.735], [10.083, 3.88, 6.022], [3.038, 10.1, 12.978], [9.359, 0.531, 8.749], [7.016, 2.098, 5.899], [4.957, 0.007, 6.0], [5.346, 5.989, 5.451], [6.513, 0.741, 8.369], [1.21, 9.049, 8.033], [5.143, 7.518, 6.06], [9.977, 2.309, 6.368], [4.95, 7.321, 12.16], [0.526, 9.827, 12.289], [8.609, 4.082, 12.782], [9.336, 6.486, 6.083], [7.905, 10.429, 8.388], [3.959, 0.527, 10.398], [2.366, 6.455, 7.278], [0.948, 1.643, 6.033], [4.944, 9.238, 14.631], [6.295, 1.17, 9.94], [7.331, 5.355, 7.148], [9.034, 6.217, 14.589], [8.602, 1.874, 5.559], [4.0, 3.743, 10.112], [1.222, 7.476, 7.823], [6.362, 3.542, 5.499], [3.753, 7.246, 6.923], [2.174, 0.802, 6.713], [5.742, 6.49, 11.022], [5.979, 4.816, 6.429], [10.334, 9.829, 8.308], [5.356, 10.391, 7.598], [4.13, 4.898, 9.025], [1.809, 9.721, 6.685], [4.814, 6.226, 9.714], [4.595, 4.022, 11.608], [3.577, 0.885, 5.893], [9.503, 0.668, 10.372], [5.945, 4.96, 11.611], [0.202, 0.704, 11.47], [8.545, 7.534, 8.278], [7.612, 5.583, 21.901], [5.344, 2.39, 18.025], [2.36, 6.702, 22.198], [2.484, 6.866, 20.011], [8.964, 6.96, 20.093], [9.362, 1.451, 22.199], [0.669, 6.763, 18.192], [7.61, 8.11, 21.709], [2.516, 2.254, 17.124], [4.11, 4.119, 23.298], [4.102, 2.862, 21.715], [5.861, 8.075, 23.661], [2.36, 1.454, 22.199], [8.281, 3.837, 19.146], [5.862, 6.701, 22.193], [4.11, 9.368, 23.296], [2.363, 5.268, 23.728], [8.992, 3.629, 15.318], [7.468, 7.704, 18.142], [0.607, 8.109, 21.712], [4.908, 5.769, 16.451], [8.975, 0.128, 17.379], [4.284, 0.362, 19.213], [5.864, 5.267, 23.721], [0.608, 2.86, 21.717], [1.426, 8.8, 14.597], [7.845, 8.824, 19.739], [5.862, 1.451, 22.198], [9.361, 2.824, 23.669], [2.358, 8.076, 23.667], [5.86, 0.015, 23.724], [2.362, 0.017, 23.726], [4.11, 0.336, 21.906], [7.61, 2.859, 21.714], [5.694, 1.419, 20.202], [7.078, 2.212, 18.996], [7.557, 5.775, 19.131], [1.094, 8.378, 19.268], [4.28, 7.737, 19.536], [4.975, 3.896, 15.562], [4.51, 7.642, 17.525], [0.61, 9.364, 23.296], [7.611, 9.364, 23.295], [9.362, 0.014, 23.726], [5.998, 5.142, 17.989], [5.928, 6.656, 20.132], [1.787, 4.081, 19.318], [5.58, 9.005, 16.46], [7.915, 0.391, 19.165], [7.611, 0.334, 21.907], [9.358, 3.628, 17.319], [4.33, 2.149, 16.346], [9.36, 8.072, 23.664], [8.324, 7.185, 16.254], [4.524, 0.115, 17.204], [7.612, 4.117, 23.294], [5.669, 9.324, 19.522], [9.36, 5.266, 23.723], [2.979, 9.345, 19.579], [0.611, 4.116, 23.301], [2.566, 1.473, 19.827], [5.86, 2.827, 23.666], [8.668, 5.565, 17.339], [0.611, 0.333, 21.906], [0.613, 5.581, 21.908], [2.36, 2.826, 23.671], [9.363, 6.7, 22.194], [4.102, 8.111, 21.712], [9.76, 9.347, 19.004], [4.11, 5.585, 21.907], [8.091, 1.992, 17.187], [10.459, 2.087, 18.334], [2.127, 4.822, 14.993], [3.735, 6.421, 14.723], [0.954, 2.311, 15.219], [6.548, 3.517, 14.032], [1.611, 5.332, 18.066], [1.664, 9.216, 17.489], [2.217, 7.594, 12.495], [6.393, 7.107, 15.735], [9.675, 8.636, 16.334], [0.745, 9.376, 16.06], [4.358, 4.166, 19.709], [7.393, 9.799, 16.525], [0.011, 0.483, 15.995], [3.197, 5.337, 17.386], [0.678, 4.404, 16.837], [3.479, 4.874, 12.446], [3.592, 6.607, 13.026], [1.632, 2.424, 18.689]]}, "structure_after_r2SCAN": {"cell_angstrom": [10.5, 10.5, 29.0], "elements": "O O O O Si O O Si Si Si O O Si O O O O Si Si O O O O O Si Si O Si O O O O O Si Si Si O Si Si Si Si O O O O O O Si O O O O O O O O O O Si Si Si O O Si O O Si O O O Si O O O Hf O O Hf O O O Hf O O Hf O Hf Hf O O O O Hf Hf Hf O O O Hf Hf O O O O O O O Hf Hf Hf Hf O O Hf Hf O O O O Hf O O Hf Hf O Hf O Hf O O O Hf O O O O O O Hf O O O O O Ag O Ag Ag Ge O O O O Ge Ag O O O O O Ge Ge", "tags": "010010111110011101101110100110101000000001110010011010100001000001101110212112121222212221121112211222222211111112221111121121121212121222221211111111111111111111", "positions_angstrom": [[6.782, 2.084, 7.512], [5.497, -0.001, 12.378], [2.41, 1.189, 8.309], [6.141, 0.869, 5.272], [8.861, 4.476, 14.049], [6.708, 7.78, 6.541], [4.368, 1.096, 14.501], [1.684, 8.996, 12.991], [9.857, 5.149, 9.726], [4.414, 10.251, 13.602], [0.008, 4.264, 13.562], [4.824, 8.987, 5.393], [7.979, 6.825, 6.959], [5.043, 2.467, 11.999], [7.056, 7.301, 10.645], [9.86, 6.698, 10.367], [10.348, 5.186, 8.194], [2.534, 0.399, 9.7], [8.323, 6.832, 9.758], [9.706, 1.882, 7.915], [1.505, 1.126, 10.693], [10.331, 1.914, 12.449], [8.214, 5.175, 9.63], [5.014, 4.557, 7.709], [5.229, 1.045, 11.171], [10.426, 5.354, 6.579], [1.465, 5.712, 6.127], [9.975, 3.479, 12.183], [2.154, 9.363, 9.342], [2.702, 5.34, 8.404], [10.46, 4.017, 10.728], [10.083, 3.88, 6.022], [2.938, 10.022, 12.924], [9.359, 0.531, 8.749], [7.016, 2.098, 5.899], [4.957, 0.007, 6.0], [5.346, 5.989, 5.451], [6.513, 0.741, 8.369], [1.21, 9.049, 8.033], [5.143, 7.518, 6.06], [9.977, 2.309, 6.368], [4.87, 7.264, 12.166], [0.443, 9.76, 12.207], [8.429, 3.884, 12.543], [9.336, 6.486, 6.083], [7.905, 10.429, 8.388], [3.945, 0.52, 10.383], [2.366, 6.455, 7.278], [0.948, 1.643, 6.033], [4.755, 9.016, 14.547], [6.284, 1.145, 9.941], [7.331, 5.355, 7.148], [8.47, 5.943, 14.473], [8.602, 1.874, 5.559], [4.043, 3.702, 10.07], [1.222, 7.476, 7.823], [6.362, 3.542, 5.499], [3.753, 7.246, 6.923], [2.174, 0.802, 6.713], [5.709, 6.463, 11.042], [5.979, 4.816, 6.429], [10.334, 9.829, 8.308], [5.356, 10.391, 7.598], [4.13, 4.898, 9.025], [1.809, 9.721, 6.685], [4.805, 6.225, 9.706], [4.602, 3.97, 11.588], [3.577, 0.885, 5.893], [9.465, 0.676, 10.361], [5.919, 4.934, 11.603], [0.173, 0.668, 11.446], [8.545, 7.534, 8.278], [7.081, 5.293, 21.797], [4.899, 2.08, 17.868], [1.829, 6.412, 22.094], [1.956, 6.569, 19.894], [8.425, 6.651, 19.988], [8.831, 1.161, 22.095], [0.082, 6.429, 18.088], [7.079, 7.819, 21.605], [1.997, 1.898, 17.066], [3.579, 3.829, 23.194], [3.571, 2.572, 21.611], [5.33, 7.785, 23.557], [1.829, 1.164, 22.095], [7.754, 3.535, 19.013], [5.331, 6.411, 22.089], [3.579, 9.078, 23.192], [1.832, 4.978, 23.624], [8.4, 3.339, 15.105], [6.948, 7.373, 18.045], [0.076, 7.819, 21.608], [4.385, 5.528, 16.397], [8.571, -0.155, 17.324], [3.728, 0.064, 19.108], [5.333, 4.977, 23.617], [0.078, 2.57, 21.612], [1.26, 8.753, 14.525], [7.284, 8.519, 19.634], [5.33, 1.161, 22.094], [8.83, 2.534, 23.565], [1.827, 7.786, 23.563], [5.33, -0.275, 23.62], [1.831, -0.273, 23.621], [3.579, 0.046, 21.801], [7.079, 2.569, 21.609], [5.146, 1.136, 20.083], [6.588, 1.883, 18.929], [7.024, 5.478, 19.032], [0.556, 8.04, 19.151], [3.74, 7.441, 19.458], [4.301, 3.65, 15.509], [3.997, 7.353, 17.455], [0.079, 9.074, 23.192], [7.08, 9.074, 23.19], [8.83, -0.276, 23.622], [5.349, 4.833, 18.01], [5.449, 6.455, 20.039], [1.296, 3.803, 19.115], [5.144, 8.721, 16.458], [7.453, 0.104, 19.109], [7.08, 0.044, 21.803], [8.77, 3.326, 17.166], [3.815, 1.856, 16.288], [8.829, 7.782, 23.56], [7.834, 6.928, 16.151], [3.989, -0.192, 17.095], [7.081, 3.827, 23.19], [5.145, 9.054, 19.343], [8.829, 4.976, 23.619], [2.455, 9.046, 19.487], [0.08, 3.826, 23.196], [2.014, 1.186, 19.74], [5.329, 2.537, 23.562], [8.05, 5.239, 17.19], [0.08, 0.043, 21.802], [0.082, 5.291, 21.803], [1.828, 2.536, 23.567], [8.832, 6.41, 22.09], [3.571, 7.821, 21.607], [9.225, 9.001, 18.873], [3.579, 5.295, 21.802], [7.57, 1.66, 17.07], [9.9, 1.768, 18.236], [2.015, 4.344, 14.725], [3.399, 6.293, 14.644], [0.52, 2.061, 15.15], [6.244, 2.73, 14.511], [1.023, 5.011, 17.835], [1.116, 8.91, 17.409], [2.117, 7.535, 12.396], [5.901, 6.825, 15.695], [9.276, 8.299, 16.071], [0.31, 9.113, 15.914], [3.904, 3.822, 19.616], [6.994, 9.43, 16.526], [-0.448, 0.215, 15.892], [2.534, 5.155, 17.045], [0.072, 4.043, 16.674], [3.426, 4.805, 12.362], [3.47, 6.535, 12.963], [1.075, 2.123, 18.594]]}, "run_times": ["melt and quench of 2 cells with the learned potential PET-MAD, 64 runs (162 atoms): 2,078 to 6,622 s each on 4 vCPUs (AMD EPYC, Intel Xeon).", "r²SCAN relaxation, 127 runs (162 atoms): 109 to 910 s each on 16 vCPUs (AMD EPYC, Intel Xeon).", "HSE06 single point, 3 runs (162 atoms): 580 to 706 s each on 16 vCPUs (AMD EPYC)."]}